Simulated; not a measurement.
{"formula": "C16H24N6O22", "space_group": "P-1", "property": "spin–orbit splittings at the band edges", "method": {"name": "r²SCAN with spin–orbit coupling", "program": "dft", "known_error": "In our tests on 11 semiconductors with no atom heavier than tellurium, r²SCAN's split-off energies were typically 5% under the measured ones (in Carrier and Wei, arXiv:cond-mat/0403409), while its gaps are usually too narrow, and its spin splittings have had only one test against measurement (Sakano et al., arXiv:1205.3005)."}, "notes": ["The bands, and so the gap, were made self-consistent with spin–orbit coupling, with no atom moved.", "The crystal has an inversion, which with time reversal keeps every level twofold, so no band's spins are split.", "Coordinates of k are in the reciprocal axes of the conventional cell.", "The remaining notes are on the crystal's structure and ground state.", "In a crystal of molecules, the gap in r²SCAN+rVV10 was typically 35 to 45% narrower than by G₀W₀ in our tests."], "values": {"r²SCAN_gap_without_the_coupling_eV": 2.76, "r²SCAN_gap_with_the_coupling_eV": 2.76, "valence_top_at": "near k = (0.44, −0.17, 0.48)", "conduction_bottom_at": "zone-boundary point k = (0, 0.5, 0.5)", "valence_spin_splitting_meV": 0, "valence_spin_splitting_coefficient_α_eV_Å": 0, "conduction_spin_splitting_meV": 0, "conduction_spin_splitting_coefficient_α_eV_Å": 0}, "structure": {"cell": {"a": 7.136, "b": 9.175, "c": 9.391, "alpha": 83.03, "beta": 85.15, "gamma": 73.17}, "sites": [["C", "2i", 0.1119, 0.2597, 0.3313], ["C", "2i", 0.1417, 0.9714, 0.1947], ["C", "2i", 0.1656, 0.2405, 0.175], ["C", "2i", 0.1868, 0.1075, 0.11], ["C", "2i", 0.2603, 0.3558, 0.9633], ["C", "2i", 0.2813, 0.2228, 0.8971], ["C", "2i", 0.3222, 0.4896, 0.8881], ["C", "2i", 0.3396, 0.2084, 0.7397], ["H", "2i", 0.0158, 0.6224, 0.3064], ["H", "2i", 0.1765, 0.7548, 0.1888], ["H", "2i", 0.1791, 0.5287, 0.2015], ["H", "2i", 0.1924, 0.887, 0.536], ["H", "2i", 0.2368, 0.2354, 0.5103], ["H", "2i", 0.3244, 0.9189, 0.8804], ["H", "2i", 0.3011, 0.7069, 0.8945], ["H", "2i", 0.3256, 0.4812, 0.5783], ["H", "2i", 0.3389, 0.5451, 0.4016], ["H", "2i", 0.3711, 0.6528, 0.5279], ["H", "2i", 0.3741, 0.8454, 0.7315], ["H", "2i", 0.3987, 0.8805, 0.4641], ["O", "2i", 0.0475, 0.661, 0.6288], ["O", "2i", 0.0573, 0.9819, 0.3135], ["O", "2i", 0.1547, 0.6039, 0.2727], ["O", "2i", 0.1986, 0.8488, 0.127], ["O", "2i", 0.2285, 0.3056, 0.6508], ["O", "2i", 0.2457, 0.6155, 0.947], ["O", "2i", 0.2618, 0.1967, 0.4106], ["O", "2i", 0.3306, 0.8374, 0.5471], ["O", "2i", 0.3785, 0.8229, 0.8361], ["O", "2i", 0.4408, 0.4719, 0.7851], ["O", "2i", 0.4821, 0.1021, 0.7077], ["N", "2i", 0.201, 0.3633, 0.1009], ["N", "2i", 0.2453, 0.1, 0.9718], ["N", "2i", 0.3972, 0.5389, 0.5014]], "relaxed_in": "r²SCAN+rVV10", "starting_structure": "a measured one from the Crystallography Open Database"}, "ground_state": {"method": "r²SCAN+rVV10", "program": "dft", "energy_above_hull_meV_per_atom": 148, "magnetic_order": "none"}, "notes_on_the_results": {"notes": ["Without the coupling, neither edge is a threefold level that lies clear of the other bands, so no split-off energy is given.", "The remaining notes are on the crystal's structure and ground state.", "Its volume ends 6% smaller than in the measured structure from which it began. The calculation leaves out thermal and zero-point expansion."]}, "run_times": {"this_property": ["r²SCAN single point, 2 runs (68 atoms): 10 s (24 k-points) and 30 s (72 k-points) on 16 vCPUs (Intel Xeon).", "r²SCAN single point with band energies, 2 runs (68 atoms, 24 k-points): 36 s (bands at 30 k-points) and 49 s (bands at 77 k-points) on 16 vCPUs (Intel Xeon).", "r²SCAN+SOC single point with band energies (68 atoms, 24 k-points, with a search for the band edges over many further k-points): 43 s on 16 vCPUs (Intel Xeon).", "Together these used 45 vCPU-minutes."]}}